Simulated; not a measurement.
{"film": "amorphous In–Ga–Zn oxide (In:Ga:Zn = 3:2:1)", "defect": "an oxygen vacancy", "method": "Plane-wave PAW DFT in VASP 6.6.1, with the potentials In_d, Ga_d_GW, Zn, O and H, at 450 eV, in a periodic amorphous cell of about 72 metal atoms, made self-consistent at the one k-point (¼, ¼, ¼). Each run begins with a rough one in PBEsol, which in a charged cell gives a BRMIX warning, as it starts from neutral atoms. Every run is a single point at a structure that r²SCAN relaxed in our DFT code, in a cell that a learned potential had quenched. A defect's structure is a minimum from a search about one site. It needn't be the lowest there, nor its charge the stable one. The cell has one defect for about 100 O, and a uniform background cancels any charge. Its O are matched to the perfect film's by the least movement, which also names any vacant site, and a distance from the defect is from the nearest of that site and its H. The O K edge is the absorption of X-rays by one O's 1s electron, in the dipole approximation, as the mean of three polarisations. The cell is made self-consistent, without spin, with a whole 1s electron or half of one taken from that O and from the cell, in the meta-GGA r²SCAN or LAK. With that density held, the empty levels are found at four special k-points. A line's energy is its level, plus the cost in total energy of the whole hole in the same functional, plus one constant for each method, which puts crystalline ZnO's highest peak at 537.6 eV, the median of seven published spectra, which span 1.1 eV. Lines are Gaussians, 1 eV wide at half height, and there are no vibrations or excitations of a second electron. Everything is for 528 to 548 eV. The edge is where the cross-section first reaches 0.25 Mb, the mean energy is weighted by it, and a peak is a maximum that stands out by 3% of the highest. An initial-state shift is the depth of r²SCAN's 1s level with no hole, less the mean in the perfect cell. For that, the levels of the half of the atoms that lie furthest from the defect are aligned with the perfect cell's. The O is the hydroxyl's, or at a vacancy the one within 4 Å whose level the vacancy changes most, up or down. It's compared with the O at the same site of the perfect film. A film's spectrum would be the mean over all its O. In, Ga and Zn count as bonded to O within 2.65, 2.35 and 2.5 Å, and to H within 2.45, 2.2 and 2.25, and H to O within 1.3.", "film's_making": "The film is modelled by 8 cubic, periodic and stoichiometric cells of 174 atoms, with no surface and no hydrogen of their own. A learned potential cooled each from a melt, at 10 K/ps from 1,900 to 700 K, at no pressure. r²SCAN relaxed the cells to zero pressure, though a cube keeps a shear stress of about 1 GPa, and aged them: it put a vacancy (neutral, and +2) or a proton at each O, or a hydride beside each metal atom, relaxed, undid that and relaxed again, and kept any form that was over 0.04 eV lower with no O–O or metal–metal bond. A wider search can still find lower ones. A sputtered or ALD film isn't made so, and its structure may differ.", "known_errors": "At three sites in r²SCAN with a whole hole, a 3×3×3 mesh in place of the four k-points changed the cross-section by 1% on average, and moved the edge and peaks by at most 0.1 eV, though a faint peak can come or go. No larger cell was tried, and no second code has repeated a spectrum.", "lab_check": "Six measured peaks of crystalline β-Ga₂O₃, In₂O₃ and Mg(OH)₂ were compared with our nearest ones. On the scale that we had fixed beforehand, from the highest peaks of ZnO and MgO, r²SCAN's with a whole hole were 1.0 eV off on average, or 30% of the peaks' spacing, which misses our bar of 15%. That matched different peaks of MgO, so after seeing the spectra we set the scale here on ZnO alone. On it the miss is 0.5 eV (15%) with a whole hole in either functional, which is no fresh test. Half a hole does as well on the oxides, but gives no separate first peak in the hydroxide. The heights weren't checked, and we found no measured spectrum of a film like these or of a defect.", "series": "O K edges: oxygen vacancies in amorphous In–Ga–Zn oxide (In:Ga:Zn = 3:2:1)", "cell": {"name": "cell 5, site 73", "atoms_with_no_defect": "In36 Ga24 Zn12 O102", "side_Å": 12.98, "film's_density_g/cm³": 6.15}, "charge": "0", "metals_about_the_vacant_site_in_the_perfect_film": "In2Ga", "atoms_within_4_Å_of_the_defect_or_described_below,_by_their_numbers_in_this_cell,_xyz_in_Å": "the vacant site: 0.00 0.00 0.00; In 27: 0.14 1.40 -1.02; In 1: -0.68 0.23 1.72; Ga 42: 1.52 -1.43 -1.57; O 96: -2.56 -0.20 0.76; O 76: 1.89 0.30 -1.96; O 92: 1.73 -2.16 0.07; O 117: 1.91 2.19 0.09; O 145: -0.58 -2.00 2.14; Ga 53: 1.26 -2.03 1.90; O 163: 1.48 -0.33 2.66; O 141: -0.04 -1.98 -2.34; O 88: -0.88 0.77 -2.99; O 168: -1.70 2.51 -1.30; Ga 40: -1.54 -0.95 -2.83; Zn 62: -2.85 -2.04 0.04; O 124: 0.17 2.34 2.64; In 4: -3.13 1.81 -0.09; In 2: 2.17 1.83 2.25; O 159: -2.87 -1.65 -1.85; In 12: 3.59 1.05 -0.77; O 136: 0.73 3.26 -2.15", "about_this_form": ["In r²SCAN this form's highest filled level lies 0.3 to 0.7 eV under the conduction edge. "], "O": "atom 136", "is": "the most changed O within 4 Å", "neighbours_(and_how_many_O_each_metal_has)": "Ga at 1.86 Å (4 O), Ga at 1.98 Å (5 O), In at 2.18 Å (6 O), In at 2.26 Å (5 O)", "from_the_defect_Å": 3.97, "in_the_perfect_film": "Ga at 1.86 Å (4 O), Ga at 2.02 Å (5 O), In at 2.12 Å (6 O), In at 2.18 Å (6 O)", "moved_from_there_Å": 0.2, "initial-state_shift_in_r²SCAN_eV": 0.0, "of_which_the_change_from_the_perfect_film_eV": -0.3, "absorption_in_the_perfect_film": {"cross-section_in_Mb_at_every_0.5_eV_from_528_eV": {"r²SCAN, whole hole": "0.00 0.00 0.00 0.00 0.00 0.00 0.00 0.02 0.06 0.13 0.28 0.60 0.97 1.18 1.24 1.11 0.88 0.73 0.66 0.66 0.67 0.66 0.70 0.75 0.75 0.74 0.66 0.56 0.52 0.49 0.45 0.41 0.38 0.36 0.33 0.30 0.28 0.28 0.30 0.32 0.36", "r²SCAN, half a hole": "0.00 0.00 0.00 0.00 0.00 0.01 0.02 0.05 0.09 0.15 0.30 0.55 0.76 0.99 1.23 1.20 1.01 0.88 0.83 0.83 0.78 0.79 0.86 0.88 0.90 0.88 0.81 0.75 0.72 0.66 0.59 0.54 0.50 0.45 0.40 0.35 0.33 0.34 0.36 0.40 0.41", "LAK, whole hole": "0.00 0.00 0.00 0.00 0.00 0.00 0.00 0.02 0.06 0.13 0.28 0.59 0.93 1.12 1.21 1.11 0.89 0.72 0.63 0.62 0.62 0.62 0.66 0.72 0.72 0.72 0.64 0.54 0.50 0.49 0.45 0.40 0.37 0.35 0.32 0.30 0.28 0.28 0.30 0.32 0.36"}, "peaks_in_eV_(and_Mb)": {"r²SCAN, whole hole": "534.9 (1.24), 539.6 (0.76)", "r²SCAN, half a hole": "535.2 (1.25), 540.1 (0.90)", "LAK, whole hole": "535.0 (1.21), 539.8 (0.73)"}, "edge_eV": {"r²SCAN, whole hole": 532.92, "r²SCAN, half a hole": 532.86, "LAK, whole hole": 532.93}, "mean_energy_eV": {"r²SCAN, whole hole": 538.86, "r²SCAN, half a hole": 539.21, "LAK, whole hole": 538.88}}, "absorption_with_the_defect": {"cross-section_in_Mb_at_every_0.5_eV_from_528_eV": {"r²SCAN, whole hole": "0.00 0.00 0.00 0.00 0.00 0.00 0.02 0.04 0.08 0.17 0.36 0.62 0.85 1.08 1.19 1.05 0.87 0.82 0.76 0.68 0.66 0.70 0.74 0.69 0.69 0.74 0.64 0.57 0.55 0.49 0.43 0.41 0.38 0.35 0.32 0.28 0.26 0.28 0.30 0.33 0.35", "r²SCAN, half a hole": "0.00 0.00 0.00 0.00 0.00 0.02 0.03 0.06 0.12 0.23 0.38 0.51 0.66 0.96 1.16 1.11 1.01 0.97 0.89 0.83 0.83 0.90 0.87 0.83 0.87 0.82 0.75 0.78 0.76 0.65 0.57 0.53 0.50 0.44 0.37 0.32 0.32 0.34 0.36 0.38 0.37", "LAK, whole hole": "0.00 0.00 0.00 0.00 0.00 0.00 0.02 0.04 0.08 0.17 0.36 0.60 0.83 1.05 1.17 1.04 0.84 0.80 0.74 0.64 0.61 0.65 0.69 0.65 0.66 0.71 0.63 0.55 0.55 0.49 0.42 0.40 0.38 0.35 0.31 0.27 0.26 0.27 0.30 0.33 0.34"}, "peaks_in_eV_(and_Mb)": {"r²SCAN, whole hole": "534.9 (1.19), 539.0 (0.74), 540.4 (0.74)", "r²SCAN, half a hole": "535.1 (1.17), 538.6 (0.91), 540.1 (0.87), 541.6 (0.79)", "LAK, whole hole": "535.0 (1.17), 539.0 (0.69), 540.4 (0.71)"}, "edge_eV": {"r²SCAN, whole hole": 532.74, "r²SCAN, half a hole": 532.57, "LAK, whole hole": 532.74}, "mean_energy_eV": {"r²SCAN, whole hole": 538.82, "r²SCAN, half a hole": 539.14, "LAK, whole hole": 538.83}}, "change_from_the_perfect_film_eV": {"edge": {"r²SCAN, whole hole": -0.18, "r²SCAN, half a hole": -0.29, "LAK, whole hole": -0.18}, "mean energy": {"r²SCAN, whole hole": -0.04, "r²SCAN, half a hole": -0.07, "LAK, whole hole": -0.05}}, "run_times": ["r²SCAN ground state, with core levels and field gradients, in VASP, 2 runs (173 to 174 atoms): 596 to 663 s each on 16 vCPUs (Intel Xeon).", "r²SCAN single point with a core hole, and its absorption at that density, in VASP, 2 runs (173 to 174 atoms): 1,520 to 2,492 s each on 16 vCPUs (AMD EPYC, Intel Xeon).", "r²SCAN single point with half a core hole, and its absorption at that density, in VASP, 2 runs (173 to 174 atoms): 2,056 to 2,769 s each on 16 vCPUs (AMD EPYC, Intel Xeon).", "LAK single point with a core hole, and its absorption at that density, in VASP, 2 runs (173 to 174 atoms): 2,541 to 2,817 s each on 16 vCPUs (AMD EPYC, Intel Xeon).", "LAK ground state, with core levels and field gradients, in VASP, 2 runs (173 to 174 atoms): 717 to 1,084 s each on 16 vCPUs (AMD EPYC, Intel Xeon)."]}